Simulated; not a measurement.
{"formula": "Rb2DyYSe4", "space_group": "P2/m", "property": "orbital make-up of the electronic states", "method": {"name": "r²SCAN+rVV10, with Löwdin's projections of the states", "program": "our DFT code", "known_error": "In our tests on 61 crystals, our DFT code and VASP agreed within 0.05 eV on a centre and 1 point on a share nine times in ten, but another choice of orbitals often changes a share by 10 to 60% of itself, and typically moves a centre by 0.1 eV, or by 0.3 for an early metal's d and 0.7 for a metal's p."}, "notes": ["Our DFT code projects the states on free atoms' orbitals, made orthogonal by Löwdin's method, and our own script averages over energy, so counts and shares are approximate.", "A shell's centre is the mean energy of the middle 80% of its filled states, over all its element's atoms, and its marks are the means around their 10% and 90% points. Its count includes its share of the bonds, so a formally empty shell has one too.", "Energies are from the valence-band top, and states are counted down to −17 eV. A shell may have gaps between its marks, so its centre is a mean and needn't be a level. Weight in a distant band can pull a mark far out, and the centre too.", "The shares of the highest filled and the lowest empty state are means over any states that are degenerate with them. Those within 0.3 eV can differ, since a flatter band nearby can outweigh that state.", "The rest of the states lies in shells that aren't named, such as most elements' outer s, or in no orbital, as between the atoms. Most metals' empty p shells aren't projected on, so their neighbours' counts and shares take in part of that weight.", "The d shells of Dy and Y are wide enough to take in part of the neighbours' states, so their weight in the filled states can be too high.", "These states are calculated without spin–orbit coupling, which would split Rb 4p and Se 4p.", "The remaining notes are on the crystal's structure and ground state.", "Dy is calculated as trivalent, with its 4f electrons held in the core, so their moment and levels are left out. Its PAW file is pslibrary's, regenerated with an added f projector that was set by agreement with VASP.", "The gap in r²SCAN+rVV10 is usually too narrow, but the 4f levels that are left out, above all Pr's and Tb's, can really lie inside a wide gap, and make the real one narrower still."], "values": {"filled_shells": {"Rb 4p": {"electrons_per_atom": 6.0, "centre_eV": -10.51, "lower_mark_eV": -11.0, "upper_mark_eV": -10.3}, "Dy 5d": {"electrons_per_atom": 1.8, "centre_eV": null, "lower_mark_eV": null, "upper_mark_eV": -1.2}, "Y 4d": {"electrons_per_atom": 1.7, "centre_eV": null, "lower_mark_eV": null, "upper_mark_eV": -1.1}, "Se 4p": {"electrons_per_atom": 4.9, "centre_eV": -1.53, "lower_mark_eV": -2.7, "upper_mark_eV": -0.6}}, "shares_within_0.3_eV_of_the_valence_band_top_percent": {"Se 4p": 95, "Y 4d": 1, "Dy 5d": 1, "the rest": 2}, "shares_within_0.3_eV_of_the_conduction_band_bottom_percent": {"Y 4d": 38, "Dy 5d": 36, "Se 4p": 7, "the rest": 19}, "shares_of_the_highest_filled_state_percent": {"Se 4p": 99, "the rest": 1}, "shares_of_the_lowest_empty_state_percent": {"Dy 5d": 41, "Y 4d": 33, "Se 4p": 6, "the rest": 20}}, "structure": {"cell": {"a": 7.263, "b": 4.194, "c": 8.258, "beta": 107.05}, "sites": [["Rb", "1a", 0, 0, 0], ["Rb", "1e", 0.5, 0.5, 0], ["Dy", "1f", 0, 0.5, 0.5], ["Y", "1g", 0.5, 0, 0.5], ["Se", "2m", 0.2319, 0, 0.6974], ["Se", "2n", 0.2668, 0.5, 0.3024]], "relaxed_in": "r²SCAN+rVV10", "starting_structure": "a calculated one from the Alexandria database"}, "ground_state": {"method": "r²SCAN+rVV10", "program": "our DFT code", "energy_above_hull_meV_per_atom": 0, "magnetic_order_without_4f_moments": "none"}, "notes_on_the_results": {"notes": ["Part of Dy 5d lies far down, among the s bands, which pull its lower mark down to −10.9 eV, and can pull its centre too, which comes out at −2.67 eV, so neither is given as a value.", "Part of Y 4d lies far down, among the s bands, which pull its lower mark down to −10.6 eV, and can pull its centre too, which comes out at −2.58 eV, so neither is given as a value.", "The highest energy at which Rb 4p holds most of the states is −10.10 eV, and the next band begins 6.80 eV above that."]}, "run_times": {"this_property": ["Our DFT code, r²SCAN+rVV10 single point with density of states (8 atoms, 96 k-points, 728-point k-mesh for the density of states): 25 s on 16 vCPUs (Intel Xeon)."]}}